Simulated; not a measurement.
{"formula": "Ca2Mn(BO3)2", "space_group": "C2/m", "property": "magnetic ordering temperature, exchange couplings and magnons", "method": {"name": "r²SCAN+U (U = 1.7 eV on Mn) fit to collinear orders' energies, with a classical Monte Carlo", "program": "The DFT code and UppASD 6.0.2", "known_error": "On oxides and fluorides with a U it was mostly too low, and came within a quarter of the measured ordering temperature for 7 of 9 in our first test but only 1 of 11 in a second, where it gave 0.1 to 2 times the measured one, and it was far too high for a ferromagnetic iodide."}, "notes": ["These values belong to the calculated collinear order, which may well not be the real one, and another order would have others.", "The couplings are from the energies of collinear orders, with the relaxed crystal held. 10 runs were made, in cells of up to 22 atoms. The k-meshes have 36 to 48 points.", "They are fitted to E = −Σ J e·e over pairs of unit vectors, so a positive J favours parallel spins. There are 5 couplings, out to 7.9 Å, which take in those of longer bonds. They have as many terms as there are energies, so nothing tests the fit.", "The model leaves out anisotropy, which can hold a collinear order against a small gain.", "The Curie–Weiss temperature is much rougher than an ordering temperature, and can have the wrong sign where couplings compete.", "A coupling's neighbours are the number of such pairs that an atom of its first site has, on average.", "With the same couplings, quantum spins S would have mean-field and Curie–Weiss temperatures (S + 1)/S times as large as these classical ones.", "With a U the couplings and magnons may still be too strong. Classical spins order too low, which can hide that in the temperature.", "The remaining notes are on the crystal's structure and ground state.", "In our tests on oxides of divalent Mn or Ni, the gap in r²SCAN with a U was mostly too narrow, by up to 1.8 eV.", "r²SCAN+U can choose the wrong magnetic order, or give one to a crystal that really has none."], "caution": "Some of these results are doubtful; see the notes after them.", "values": {"neel_temperature_K": 7.2, "mean_field_temperature_K": 21, "curie_weiss_temperature_K": -26, "model_keeps_the_order": false, "magnon_bandwidth_meV": null, "mean_spins_with_what_they_induce_μB": {"Mn": 5.0}, "chief_couplings": [{"pair": "Mn–Mn", "distance_Å": 5.08, "neighbours": 4, "spins": "half opposed", "J_meV": -0.21}, {"pair": "Mn–Mn", "distance_Å": 5.1, "neighbours": 2, "spins": "opposed", "J_meV": -2.32}, {"pair": "Mn–Mn", "distance_Å": 6.01, "neighbours": 2, "spins": "opposed", "J_meV": -0.46}, {"pair": "Mn–Mn", "distance_Å": 6.09, "neighbours": 4, "spins": "half opposed", "J_meV": -0.04}, {"pair": "Mn–Mn", "distance_Å": 7.88, "neighbours": 4, "spins": "parallel", "J_meV": -0.01}]}, "structure": {"cell": {"a": 8.79, "b": 5.103, "c": 6.009, "beta": 118.14}, "sites": [["Ca", "4i", 0.2035, 0, 0.6822], ["Mn", "2a", 0, 0, 0], ["B", "4i", 0.4541, 0, 0.2471], ["O", "4i", 0.2789, 0, 0.1333], ["O", "8j", 0.0476, 0.2686, 0.3013]], "relaxed_in": "r²SCAN+U (U = 1.7 eV on Mn)", "starting_structure": "a calculated one from the Open Quantum Materials Database"}, "ground_state": {"method": "r²SCAN+U", "program": "dft", "energy_above_hull_meV_per_atom": 24, "magnetic_order": "antiferromagnetic"}, "notes_on_the_results": {"notes": ["All of one atom's couplings add up to: Mn +5.50 meV. In such a sum each counts as positive where it favours this order. In the model, parallel spins lie 6.1 meV per spin above this order, with the structure held.", "Cooled in UppASD, the model ends in a spiral or canted state, 0.01 meV per spin below this order. That gain is 0.2% of the cooled state's energy. In that state the Mn–Mn pairs at 5.08 Å that are parallel in this order have a mean cosine of +0.17, and the Mn–Mn pairs at 5.08 Å that are opposed in this order have a mean cosine of −0.24.", "In a classical Monte Carlo (UppASD) the cooled state orders at 7.2 K, against 21 K in mean field. That state isn't the collinear order that was calculated, but is nearly level with it and has no net moment either, so its temperatures are taken for the crystal's. In one direction its order has next to no stiffness, since its layers or chains are hardly coupled or since couplings cancel, and a lone layer or chain of such spins never quite orders. So the Monte Carlo's figure is only an estimate: the temperature at which the order spreads across the finite sample that was simulated, or across one of its layers. Whether and where the real crystal orders would depend on its anisotropy and on quantum fluctuations, which are left out."]}, "run_times": {"this_property": ["r²SCAN+U single point, 4 runs (22 atoms, 48 k-points, spin-polarised): 8 to 11 s each on 16 vCPUs (AMD EPYC), summing to 37 s.", "r²SCAN+U single point, 6 runs (22 atoms, spin-polarised): from 16 s to 21 s (both of those: 36 k-points) on 4 vCPUs (AMD EPYC), summing to 1.9 min.", "UppASD, classical Heisenberg Monte Carlo temperature scan with the model's ground state and spin waves (2 spins and 16 couplings per cell, supercells of some thousands of spins): 1.8 min on 16 vCPUs (AMD EPYC).", "Together these used 46 vCPU-minutes."]}}